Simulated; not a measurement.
{"formula": "Ba4O3", "space_group": "P-43m", "property": "point defect", "of": {"defect": "Cl on O's site"}, "method": {"name": "r²SCAN+rVV10 supercell at one k-point, searched from several starting structures in PBEsol, relaxed in VASP, given its energies by single points in our DFT code, corrected for its size, and set against HSE06's band edges", "program": "VASP 6.6.1 for the supercells' structures, with our DFT code for their energies, our DFT code for the band edges and the permittivity, and pydefect 0.10.1 for the correction", "known_error": "Twenty donors' levels were 0.15 eV from measured ones on average, but the seven deeper than 0.1 eV were 0.4 off and the worst 1.4; formation energies were 0.5 eV off for Schottky and Frenkel pairs, nearly all in halides, and a like calculation of neutral oxygen vacancies was 0.8 eV off. All those tests but the oxygen vacancies' had VASP's energies for the supercells, and not our DFT code's. The cells weren't relaxed again in our DFT code, which would usually change the energies only slightly. A capture's relaxation and emission peak are more sensitive to that."}, "notes": ["Charges from +1 to −3 were calculated, in a supercell of 56 atoms whose images lie 12.1 Å apart. There, at one mean-value k-point, away from Γ, VASP relaxed 20 defect structures with PBEsol, and then, with r²SCAN+rVV10, the best at each charge that the defect held. A relaxation stops, often at its first step in the second functional, once it is predicted to gain under 4 meV more in the first or 8 meV in the second, and that gain is counted. One that runs out of steps may have up to 50 meV left. The size correction (after Kumagai and Oba) uses a static permittivity of 18.0, from our DFT code's perturbation theory with r²SCAN. That functional gives this crystal a direct gap of only 0.55 eV, so the permittivity is a rough one, from a coarse k-mesh that avoids the points of high symmetry."], "caution": "Some of these results are doubtful; see the notes after them.", "values": {"host_band_gap_eV": 0.45, "stable_charges": [0, -1], "transition_levels": [{"charges": "0/-1", "above_valence_band_eV": 0.3, "below_conduction_band_eV": 0.16}], "formation_energy_with_fermi_level_at_valence_band_top_eV": {"+1": 0.54, "0": 0.44, "-1": 0.74, "-2": 1.35, "-3": 2.52}, "formation_energy_with_fermi_level_in_mid_gap_eV": 0.44, "growth_for_these_energies": {"favours_the_defect": "most", "chemical_potentials_from_elements_at_0_K_eV": {"Cl": -4.65, "O": -5.66}, "in_equilibrium_with": ["the phases into which the crystal would decompose, in its place", "elemental Ba", "solid BaO from the Materials Project", "solid Ba₂OCl₂ (structure by analogy)"]}, "unpaired_electrons": {"0": 1, "-1": 2}, "capture_of_a_carrier": {"charge_before": -1, "captures": "hole", "zero_phonon_line_eV": 0.3, "relaxation_energy_eV": 0.09, "mean_phonon_energy_meV": null, "huang_rhys_factor": null, "classical_barrier_to_nonradiative_capture_eV": null, "emission_peak_if_radiative_eV": 0.2, "emission_width_at_300_K_eV": 0.16}}, "structure": {"cell": {"a": 6.029}, "sites": [["Ba", "4e", 0.2673, 0.2673, 0.2673], ["O", "3c", 0, 0.5, 0.5]], "relaxed_in": "r²SCAN+rVV10", "starting_structure": "a calculated one from the Alexandria database"}, "ground_state": {"method": "r²SCAN+rVV10", "program": "our DFT code", "energy_above_hull_meV_per_atom": 123, "magnetic_order": "none"}, "notes_on_the_results": {"notes": ["Aligned by the mean electrostatic potential, HSE06's valence-band top lies 0.08 eV below r²SCAN+rVV10's, and its conduction-band bottom 0.03 eV above r²SCAN+rVV10's, whose gap is 0.35 eV with the supercell's settings. Unless it is said below, a deep level stays put while those edges move, so its depth changes by that edge's shift.", "The formation energies and levels are from single points in our DFT code with r²SCAN+rVV10, at the same k-point, on the structures that VASP relaxed: the perfect cell's and the defect's at charges of +1, 0, −1, −2 and −3. The elements' energies are our DFT code's too, as the chemical potentials are. The structures, the spins, the orbitals that decide which states count and the relaxation that follows a capture are VASP's. So are r²SCAN's own gap and band edges above.", "No positive state was found to be stable in the gap (though the crossing (+1/0) lies only 0.10 eV inside the valence band).", "At a charge of 0, with one unpaired electron and 61% of the atoms' spin on eight Ba, it has 6 Ba at 3.02 to 3.32 Å and 2 O at 3.14 Å, where O had 4 Ba at 2.56 Å (of which 1 Ba is now 5.14 Å away), and lies 2.4 Å off the site. At a charge of −1, with two unpaired electrons and 45% of the atoms' spin on four Ba, it has 6 Ba at 2.98 to 3.34 Å and 2 O at 3.15 Å, where O had 4 Ba at 2.56 Å (of which 1 Ba is now 5.08 Å away), and lies 2.4 Å off the site.", "At a charge of +1 it or the atoms near it can rearrange, but the best such structure that was found misses being stable by 0.10 eV where it comes nearest: it has 4 Ba at 3.00 Å, where O had 4 Ba at 2.56 Å.", "These energies put the crystal 123 meV per atom above its competing phases of other formulas, so it is taken as level with them, which narrows the chemical potentials' range or fixes them.", "At a charge of −1 the defect can capture a hole from the valence-band top, which frees 0.30 eV. The atoms then move, by 2.5 amu^½ Å in mass-weighted distance, and give 0.09 eV to phonons, so the emission peaks at 0.20 eV. Of that relaxation, 0.03 eV is the correction for the cell's size, mostly for the ions' polarisation beyond it. The motion and its forces are only those within the cell. They relax too little within the cell for the phonons' energy to be told from noise, but by a classical estimate the band is 0.16 eV wide at half its height at 300 K. As it came, that energy is 23 meV, for a Huang–Rhys factor of 4.1, which is only for information. The two states' parabolas cross 0.11 eV up, which is the classical barrier to capture without light. Any error in HSE06's gap passes into these energies. With so little relaxation the barrier can't be told from noise either. In our tests in GaN, this method's emission peaks were 0.15 to 0.9 eV too low.", "Cl₂ and O₂ are taken as no richer than at 1000 K and 1 bar, and all else is at 0 K. No growth is in equilibrium with so unstable a crystal. Its own atoms' chemical potentials are on average 0.12 eV higher than those that are used, and one element's may be many times that, which would shift the formation energies, but not the levels. The supercell's shape and volume were held, and the strain around this Cl reaches its images, so the formation energies may be too high or too low.", "At a charge of −2 and −3, where it isn't stable, the last carriers may be the band's own, which only so small a cell holds near the defect. Each charge's spin was chosen at a k-point that splits degenerate levels, and in PBEsol unless another came close there, so a higher one may be the true one. At a charge of 0 and −1 it has moved so far that it is really an interstitial beside a vacancy. Only the nearest neighbours are listed, so longer bonds may be left out.", "The remaining notes are on the crystal's structure and ground state.", "Another structure of this formula, one from Alexandria in space group R-3m, lies 79 meV per atom below the crystal.", "In r²SCAN+rVV10, a gap as narrow as this crystal's is often half the real one, or less."]}, "run_times": {"this_property": ["Our DFT code, r²SCAN single point, 2 runs (7 atoms): 7 s (54 k-points) and 9 s (256 k-points) on 4 vCPUs (AMD EPYC).", "Our DFT code, r²SCAN single point with band energies, 3 runs (7 atoms, 5×5×5 k-mesh): from 8 s (bands at 10 k-points) to 16 s (bands at 28 k-points) on 4 vCPUs (AMD EPYC), summing to 38 s.", "Our DFT code, HSE06 single point with band energies (7 atoms, 5×5×5 k-mesh, bands at 3 k-points): 62 s on 16 vCPUs (Intel Xeon).", "Our DFT code, r²SCAN single point with band energies (7 atoms, 5×5×5 k-mesh, bands at 4 k-points): 5 s on 4 vCPUs (Intel Xeon).", "Our DFT code, r²SCAN DFPT permittivity and Born charges with their ground state (7 atoms, 54 k-points): 60 s on 4 vCPUs (Intel Xeon).", "Our DFT code, r²SCAN DFPT Γ-point phonons with their ground state (7 atoms, 54 k-points): 5.2 min on 4 vCPUs (Intel Xeon).", "pydefect, finite-size charge corrections, 23 runs: 2 to 3 s each on 4 vCPUs, summing to 50 s.", "Our DFT code, r²SCAN+rVV10 single point, 6 runs (56 atoms, 1 k-point): from 33 s (charged cell) to 4.9 min (spin-polarised) on 4 vCPUs (Intel Xeon), summing to 14 min.", "Our DFT code, r²SCAN+rVV10 single point with band energies (7 atoms, 5×5×5 k-mesh, bands at 4 k-points): 7 s on 4 vCPUs (Intel Xeon).", "Its runs, timed or not, include those on the perfect crystal, and any on an element, but not those behind its hull of competing phases."]}}